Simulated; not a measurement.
{"title": "Zn dissolved in RhSi", "series": ["Guests in RhSi, between the sites", "Guests in RhSi, on the Rh site", "Guests in RhSi, on the Si site", "Zn in silicides, between the sites", "Zn in silicides, on a metal's site", "Zn in silicides, on a non-metal's site"], "method": "Plane-wave PAW DFT in our DFT code, in a neutral periodic cell of the ideal crystal, of fixed size, at 0 K, with no zero-point energy or spin–orbit coupling. The learned potential PET-OMat-S 1.0 proposed starting structures, and gives none of the values. r²SCAN relaxed them with quicker settings: a 2×2×2 k-mesh, a smearing of 0.2 eV, coarser grids, larger cores for a host's late metals, and plane waves that fade out around 390 eV. r²SCAN's energies are single points at those structures, on a 6×6×5 mesh (interpolated from a coarser one) with that cutoff at 450 eV and a search for lower electronic and magnetic states, and are extrapolated from a smearing of 0.1 eV to none. PBEsol, RPBE and optB86b-vdW gave single points on the coarse mesh, with spin only where r²SCAN has moments and with those structures stretched to each one's own lattice, and take r²SCAN's correction for the mesh.", "definitions": "A solution energy is that of putting one guest atom in the crystal, and is positive where that costs energy. The guest comes from hexagonal close-packed Zn. A removed host atom goes to a reservoir at either of two limits. Each is where the host meets that pure element (face-centred cubic Rh; diamond-cubic Si) or, if that comes first, where the other element's vacancies cost nothing. Each method has its own limits, which are named as in r²SCAN. These are outer bounds, which ignore antisites, the host's other compounds and any that the guest would form. A relaxation volume is by how much the defect would swell the crystal at a fixed shape (which the bulk modulus also assumes), from the cell's pressure. The strain energy is roughly what that swelling would take off the solution energy, and hasn't been taken off. A route's highest saddle includes the making of any vacancy, and so is its activation energy in equilibrium, along its easiest direction. Routes and sites that aren't listed aren't compared, and may be lower.", "known_errors": "These solution energies haven't been checked against measurements. Interstitials' barriers in compounds haven't been checked against measurements. In compounds, activation energies were on average 51% off the measured ones, and 9 of 10 were too high. That misses our mark for the values. In tests, a final mesh 1.6 times as dense moved 9 solution energies by 0.03 eV on average (0.9% of their size, and 0.06 eV at most). Cells of twice the size moved 15 solution energies by 0.05 eV on average (1.4% of their size, and 0.19 eV at most). VASP in our DFT code's place moved 9 solution energies by 0.01 eV on average (0.3% of their size, and 0.03 eV at most).", "host": {"name": "RhSi", "structure": "MnP type", "space_group": "Pnma (62)", "r²SCAN lattice constants, Å": [5.545, 3.092, 6.376], "r²SCAN bulk modulus, GPa": 218, "supercell": "96 sites, at least 11.26 Å from their images", "formation energy, eV per atom": {"r²SCAN": -0.85, "PBEsol": -0.88, "RPBE": -0.79, "optB86b-vdW": -0.78}, "r²SCAN mean Bader charges, e": {"Rh": -0.81, "Si": 0.81}, "r²SCAN chemical potentials, in eV from the pure elements'": {"Rh-rich": {"Rh": 0.0, "Si": -1.69}, "Si-rich": {"Rh": -1.69, "Si": 0.0}}}, "sites": {"on the Rh site": {"solution energy, eV": {"against pure Rh": {"r²SCAN": 2.06, "PBEsol": 2.1, "RPBE": 1.98, "optB86b-vdW": 1.94}, "Rh-rich": {"r²SCAN": 2.06, "PBEsol": 2.1, "RPBE": 1.98, "optB86b-vdW": 1.94}, "Si-rich": {"r²SCAN": 0.37, "PBEsol": 0.33, "RPBE": 0.4, "optB86b-vdW": 0.37}}, "agreement": "r²SCAN, PBEsol, RPBE and optB86b-vdW put its value against pure Rh from 1.94 to 2.10 eV, a spread of 8% of r²SCAN's value.", "in r²SCAN": {"guest's nearest atoms' distances, Å": {"Si": [2.46, 2.55, 2.55, 2.59, 2.59, 2.69], "Rh": [2.73, 2.78, 2.83, 2.83, 3.13, 3.13]}, "guest's Bader charge, e": 0.34, "guest's Bader volume, Å³": 11.7, "guest's moment, μB": 0.0, "relaxation volume, Å³": 2.6, "those distances in the perfect crystal, Å": {"Si": [2.41, 2.41, 2.42, 2.47, 2.51, 2.51], "Rh": [2.84, 2.84, 3.01, 3.01, 3.09, 3.09]}, "guest's distance from the site, Å": 0.14, "largest move of a host atom, Å": 0.13, "strain energy of the fixed cell, eV": 0.0, "atoms around the guest (x y z from it, Å)": "Si -1.86 0.00 -1.61; Si 1.78 1.64 -0.81; Si 1.78 -1.64 -0.81; Si -1.08 1.62 1.70; Si -1.08 -1.62 1.70; Si 1.03 0.00 2.49; Rh 2.63 0.00 0.71; Rh -2.68 0.00 0.75; Rh -0.04 1.52 -2.39; Rh -0.04 -1.52 -2.39; Rh -0.02 3.12 0.14; Rh -0.02 -3.13 0.14"}}, "on the Si site": {"solution energy, eV": {"against pure Si": {"r²SCAN": 1.42, "PBEsol": 1.54, "RPBE": 1.39, "optB86b-vdW": 1.37}, "Rh-rich": {"r²SCAN": -0.27, "PBEsol": -0.23, "RPBE": -0.19, "optB86b-vdW": -0.19}, "Si-rich": {"r²SCAN": 1.42, "PBEsol": 1.54, "RPBE": 1.39, "optB86b-vdW": 1.37}}, "agreement": "r²SCAN, PBEsol, RPBE and optB86b-vdW put its value against pure Si from 1.37 to 1.54 eV, a spread of 12% of r²SCAN's value.", "in r²SCAN": {"guest's nearest atoms' distances, Å": {"Rh": [2.48, 2.53, 2.53, 2.57, 2.57, 2.57], "Si": [2.65, 2.65, 3.04, 3.05]}, "guest's Bader charge, e": 0.4, "guest's Bader volume, Å³": 11.3, "guest's moment, μB": 0.0, "relaxation volume, Å³": 1.7, "those distances in the perfect crystal, Å": {"Rh": [2.41, 2.41, 2.42, 2.47, 2.51, 2.51], "Si": [2.66, 2.66, 3.09, 3.09]}, "guest's distance from the site, Å": 0.04, "largest move of a host atom, Å": 0.1, "strain energy of the fixed cell, eV": 0.0, "atoms around the guest (x y z from it, Å)": "Rh 1.80 0.00 -1.71; Rh -1.12 1.60 1.61; Rh -1.12 -1.60 1.61; Rh -1.07 0.00 -2.33; Rh 1.73 1.64 0.98; Rh 1.73 -1.64 0.98; Si -2.07 1.50 -0.68; Si -2.07 -1.50 -0.68; Si -0.03 3.04 0.02; Si -0.03 -3.05 0.02"}}, "added, as an interstitial": {"solution energy, eV": {"r²SCAN": 2.47, "PBEsol": 2.63, "RPBE": 2.51, "optB86b-vdW": 2.48}, "agreement": "r²SCAN, PBEsol, RPBE and optB86b-vdW put it from 2.47 to 2.63 eV, a spread of 6% of r²SCAN's value.", "in r²SCAN": {"form": "The guest lies off the sites, 1.87 Å from the nearest.", "guest's nearest atoms' distances, Å": {"Si": [2.22, 2.22, 2.34, 2.39], "Rh": [2.43, 2.43, 2.46, 2.46, 2.51, 2.76]}, "guest's Bader charge, e": 0.07, "guest's Bader volume, Å³": 9.4, "guest's moment, μB": 0.0, "relaxation volume, Å³": 15.5, "atoms around the guest (x y z from it, Å)": "Si 0.23 -1.85 -1.19; Si 0.23 1.86 -1.19; Si -0.60 0.00 2.26; Si 2.38 0.00 -0.22; Rh -1.57 -1.74 0.65; Rh -1.57 1.74 0.65; Rh 1.25 -1.72 1.24; Rh 1.25 1.72 1.24; Rh -1.57 0.00 -1.96; Rh 1.20 0.00 -2.48; Si -3.28 0.00 -0.26", "strain energy of the fixed cell, eV": 0.12}}}, "compared": {"Rh-rich": {"lowest of these sites": {"r²SCAN": "Si site", "PBEsol": "Si site", "RPBE": "Si site", "optB86b-vdW": "Si site"}, "each route's highest saddle over the guest on its lowest site, eV": {"as an interstitial": {"r²SCAN": 3.07, "PBEsol": 3.16, "RPBE": 2.94, "optB86b-vdW": 2.98}, "by Si vacancies": {"r²SCAN": 1.99, "PBEsol": 2.18, "RPBE": 1.8, "optB86b-vdW": 2.11}}, "lowest of these routes": {"r²SCAN": "by Si vacancies", "PBEsol": "by Si vacancies", "RPBE": "by Si vacancies", "optB86b-vdW": "by Si vacancies"}}, "Si-rich": {"lowest of these sites": {"r²SCAN": "Rh site", "PBEsol": "Rh site", "RPBE": "Rh site", "optB86b-vdW": "Rh site"}, "each route's highest saddle over the guest on its lowest site, eV": {"as an interstitial": {"r²SCAN": 2.42, "PBEsol": 2.61, "RPBE": 2.35, "optB86b-vdW": 2.42}, "by Si vacancies": {"r²SCAN": 4.72, "PBEsol": 5.17, "RPBE": 4.37, "optB86b-vdW": 4.68}}, "lowest of these routes": {"r²SCAN": "as an interstitial", "PBEsol": "as an interstitial", "RPBE": "as an interstitial", "optB86b-vdW": "as an interstitial"}}}, "run_times": ["r²SCAN relaxation of the perfect supercell, in our DFT code (96 atoms): 36 s on 16 vCPUs (AMD EPYC).", "r²SCAN single points at the full cutoff, on the fine mesh with a search for lower electronic states, and on the coarse mesh, in our DFT code, 9 runs (96 to 97 atoms): 26 to 70 s each on one H100.", "single points in PBEsol, RPBE, optB86b-vdW, in our DFT code, 4 runs (96 to 97 atoms): 8 to 27 s each on one H100.", "relaxations of a reference crystal or molecule in each functional, in our DFT code, 8 runs (1 to 8 atoms): 6 to 69 s each on 8 vCPUs (AMD EPYC).", "a search for single sites' forms with the learned potential PET-OMat-S 1.0, which only proposes structures, 2 runs (96 atoms): 68 to 78 s each on 4 vCPUs (AMD EPYC).", "r²SCAN relaxations of one site, in our DFT code, 2 runs (96 atoms): 37 to 38 s each on 8 vCPUs (AMD EPYC 9755).", "a search for forms and paths with the learned potential PET-OMat-S 1.0, which only proposes structures (97 atoms): 719 s on 8 vCPUs (AMD EPYC).", "a stretch of the search for the lowest path, which is many r²SCAN relaxations and elastic bands, in our DFT code (97 atoms): 159 s on one H100."]}